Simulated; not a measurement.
{"formula": "Te", "space_group": "P3_121", "property": "point defect", "of": {"defect": "Br on Te's site"}, "method": {"name": "HSE06 supercell at one k-point, with the atoms relaxed from where r²SCAN+rVV10 left them after a search in PBEsol, and corrected for its size, with r²SCAN+rVV10's changes of energy in a larger supercell of 117 atoms", "program": "VASP 6.6.1, with our DFT code for the band gap and the permittivities, our DFT code for the step to the valence-band top and the gap's change on relaxing, and pydefect 0.10.1 for the correction", "known_error": "Twenty donors' levels were 0.13 eV from measured ones on average, but the eight deeper than 0.1 eV were 0.3 off and the worst 1.2; those tests had no larger supercell and no relaxation in the hybrid. Any check of this hybrid's levels against measurement, here or in the notes, used r²SCAN's step from the supercell's highest filled level to the valence-band top. None was repeated with the hybrid's own step, which is used here. That step is calculated in our DFT code, and is taken to be the same in VASP."}, "notes": ["Only the nearest neighbours are listed, so longer bonds may be left out.", "The remaining notes are on the crystal's structure and ground state.", "The ground state's two gaps alone don't show whether spin–orbit coupling has inverted the bands.", "With spin–orbit coupling a gap in r²SCAN+rVV10 is usually too narrow, unless the bands are inverted, so it needn't be nearer the real one than the gap without."], "caution": "Some of these results are doubtful; see the notes after them.", "values": {"host_band_gap_eV": 0.6, "stable_charges": [1, 0, -1], "transition_levels": [{"charges": "+1/0", "above_valence_band_eV": 0.5, "below_conduction_band_eV": 0.1}, {"charges": "0/-1", "above_valence_band_eV": 0.57, "below_conduction_band_eV": 0.03}]}, "structure": {"cell": {"a": 4.466, "c": 5.949}, "sites": [["Te", "3a", 0.2649, 0, "1/3"]], "relaxed_in": "r²SCAN+rVV10", "starting_structure": "a measured one from the Crystallography Open Database"}, "ground_state": {"method": "r²SCAN+rVV10", "program": "our DFT code", "energy_above_hull_meV_per_atom": 0, "magnetic_order": "none"}, "notes_on_the_results": {"notes": ["Charges from +1 to −1 were calculated, in a supercell of 54 atoms whose images lie 13.4 Å apart. There, at one mean-value k-point, away from Γ, VASP relaxed eleven defect structures with PBEsol, and then, with r²SCAN+rVV10, the best at each charge that the defect held. A relaxation stops, often at its first step in the second functional, once it is predicted to gain under 4 meV more in the first or 8 meV in the second, and that gain is counted. One that runs out of steps may have up to 50 meV left. The size correction (after Kumagai and Oba) uses a static permittivity of 38 to 54 by axis. Across a direct gap of only 0.34 eV that permittivity may be too large, and so the correction too small.", "VASP then relaxed the perfect cell and three of the defect's structures in HSE06, on the same lattice but without dispersion forces. The perfect cell's atoms moved by up to 0.04 Å, which gained 0.27 eV, and the defect's structures were given the same moves beforehand. The valence-band top is the perfect cell's highest level, moved by HSE06's own step from its k-point to the true top, and the gap of 0.6 eV is HSE06's by our DFT code. These values leave out spin–orbit coupling, which narrows the ground state's gap by 0.18 eV. The step from the perfect cell's highest filled level to the valence-band top is 0.35 eV, by two HSE06 runs in our DFT code: the relaxed perfect supercell at its one k-point, and the crystal's own cell on a k-mesh, with its atoms given that part of the supercell's moves which keeps the crystal's symmetry. Having only one k-point shifts that level, usually downwards through the exact exchange, and counting the step from it cancels that error.", "With r²SCAN+rVV10, VASP also relaxed the states that are stable or nearly so in a larger supercell, of 117 atoms whose images lie 17.2 Å apart, and corrected them likewise. That changed their energies by −0.08 eV at +1, −0.04 eV at 0 and −0.01 eV at −1. HSE06 wasn't run in that cell, and its energies at those charges are given the same changes.", "As the Fermi level rises through the gap, the defect's charge goes from +1 to 0, then −1. (+1/0) lies 0.50 eV above the valence-band top and 0.10 eV below the conduction-band bottom. (0/−1) lies 0.57 eV above the valence-band top and 0.03 eV below the conduction-band bottom.", "Counting from the valence-band top, the study from r²SCAN+rVV10's energies, in the same gap, has (+1/0) at 0.45 eV; (0/−1) at 0.50 eV.", "At a charge of +1, it has 2 Te at 2.88 to 3.03 Å, where Te had 2 Te at 2.81 Å, and lies 0.6 Å off the site. At a charge of 0, with one unpaired electron and 48% of the atoms' spin on one Te, it has 1 Te at 2.68 Å, where Te had 2 Te at 2.81 Å, and lies 0.5 Å off the site. At a charge of −1, it has 1 Te at 2.63 Å, where Te had 2 Te at 2.81 Å, and lies 0.7 Å off the site.", "The defect's own relaxation in HSE06 gained 0.04 eV at +1, 0.05 eV at 0 and 0.10 eV at −1.", "The charge 0 is stable by only 0.03 eV, which is within this method's error, so it may not be stable at all. The level (0/−1) lies so near the conduction-band bottom that the charge −1 may not be stable.", "The remaining notes are on the crystal's structure and ground state.", "Learned potentials relaxed some other structures of this formula and put them higher, and DFT didn't calculate them, so one may still be lower.", "In r²SCAN+rVV10, a gap as narrow as this crystal's is often half the real one, or less."]}, "run_times": {"this_property": ["Our DFT code, r²SCAN single point, 2 runs (3 atoms): 4 s (100 k-points) and 4 s (525 k-points) on 4 vCPUs.", "Our DFT code, r²SCAN single point with band energies, 5 runs (3 atoms): from 6 s (288 k-points, bands at 14 k-points) to 12 s (288 k-points, bands at 132 k-points) on 4 vCPUs, summing to 43 s.", "Our DFT code, HSE06 single point with band energies (3 atoms, 144 k-points, bands at 3 k-points): 27 s on 16 vCPUs (AMD EPYC).", "Our DFT code, r²SCAN DFPT Γ-point phonons, permittivity and Born charges with their ground state (3 atoms, 525 k-points, 972-point k-mesh for the density and further k-points of its own for the field's response): 2.9 min on 4 vCPUs (Intel Xeon Platinum 8259CL).", "pydefect, finite-size charge corrections, 14 runs: 2 to 3 s each on 4 vCPUs (AMD EPYC), summing to 29 s.", "Our DFT code, HSE06 single point of the perfect supercell for the step to the valence-band top (54 atoms, 1 k-point): 19 s on 16 vCPUs (Intel Xeon).", "Our DFT code, HSE06 single point with band edges, on the relaxed atoms, for the step to the valence-band top (3 atoms, 245 k-points): 10 s on 16 vCPUs (Intel Xeon).", "Our DFT code, HSE06 single point with band edges for the step to the valence-band top (3 atoms, 245 k-points): 51 s on 16 vCPUs (Intel Xeon).", "Its runs, timed or not, include those on the perfect crystal, and the semilocal search for the defect's structures."]}}